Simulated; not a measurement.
{"formula": "MnGeO3", "space_group": "Pbca", "property": "relaxed structure and ground state", "method": {"name": "vdW-DF3-opt2", "program": "VASP 6.6.1", "in_general": "The crystal is relaxed with density functional theory in VASP, a plane-wave PAW code, using vdW-DF3-opt2, a nonlocal van der Waals functional, with spin. DFT starts from a learned potential's guess (PET-MAD or PET-OMat) where that lies near the starting structure, and from the starting structure too where the guess goes far. A few collinear magnetic orders are tried wherever a moment survives, and the relaxation keeps the starting symmetry unless such an order lowers it. All this is at 0 K, for perfectly ordered crystals, without zero-point energy, spin–orbit coupling or a Hubbard U. VASP gives the energies, forces and stresses, and our own optimiser moves the atoms and the cell, with the stress corrected for the finite cutoff.", "caveats": ["This functional's exchange is a GGA's, which makes a magnetic insulator's gap far too narrow, or closes it. In our test rev-vdW-DF2 gave NiCl₂ 1.0 eV, where HSE06 gave 4.2."]}, "notes": ["This functional's exchange is a GGA's, which makes a magnetic insulator's gap far too narrow, or closes it. In our test rev-vdW-DF2 gave NiCl₂ 1.0 eV, where HSE06 gave 4.2."], "values": {"volume_Å3_per_atom": 12.25, "density_g_per_cm3": 4.76, "formation_energy_eV_per_atom": -1.66, "band_gap_eV": 0.25, "least_direct_gap_eV": 0.26, "magnetic_order": "antiferromagnetic", "net_spin_moment_μB_per_formula_unit": 0.0, "largest_atomic_spin_moment_μB": 4.01}, "structure": {"cell": {"a": 5.475, "b": 19.336, "c": 9.253}, "sites": [["Mn", "8c", 0.1383, 0.1231, 0.151], ["Mn", "8c", 0.1502, 0.1223, 0.5107], ["Ge", "8c", 0.0412, 0.7291, 0.6575], ["Ge", "8c", 0.2002, 0.0283, 0.8358], ["O", "8c", 0.0275, 0.68, 0.1628], ["O", "8c", 0.0476, 0.6896, 0.4875], ["O", "8c", 0.117, 0.556, 0.681], ["O", "8c", 0.1744, 0.5698, 0.9854], ["O", "8c", 0.172, 0.1923, 0.7185], ["O", "8c", 0.1955, 0.5632, 0.3364]], "relaxed_in": "vdW-DF3-opt2", "starting_structure": "a calculated one from the Materials Project", "before_relaxation": {"space_group": "Pbca", "cell": {"a": 5.474, "b": 19.251, "c": 9.21}, "sites": [["Mn", "8c", 0.1404, 0.1235, 0.1537], ["Mn", "8c", 0.1486, 0.1225, 0.5171], ["Ge", "8c", 0.0368, 0.7293, 0.6567], ["Ge", "8c", 0.1989, 0.0273, 0.8374], ["O", "8c", 0.0247, 0.6803, 0.16], ["O", "8c", 0.0458, 0.6894, 0.4887], ["O", "8c", 0.1146, 0.555, 0.6852], ["O", "8c", 0.1773, 0.5692, 0.9854], ["O", "8c", 0.1793, 0.1936, 0.7212], ["O", "8c", 0.1948, 0.5635, 0.3398]]}}, "notes_on_the_results": {"notes": ["Relaxed MnGeO₃: space group Pbca, 80 atoms in the primitive cell, 12.25 Å³ per atom, 4.76 g/cm³", "Neighbours: Mn1 has 6 O at 2.08 to 2.26 Å [MnO₆ octahedron, angles 80 to 101°]. Mn2 has 6 O at 2.05 to 2.40 Å [MnO₆ octahedron, uneven bonds, angles 72 to 109°]. Ge1 and Ge2 have 4 O at 1.74 to 1.83 Å [GeO₄ tetrahedron, angles 95 to 118°]. O1 and O6 have 1 Ge at 1.76 to 1.77 Å and 3 Mn at 2.14 to 2.26 Å. O2 and O4 have 1 Ge at 1.74 to 1.75 Å and 2 Mn at 2.05 to 2.12 Å. O3 and O5 have 2 Ge at 1.79 to 1.83 Å (120 to 128° apart) and 1 Mn at 2.35 to 2.40 Å. The shortest Mn–Ge distance is 2.99 Å, Mn–Mn 3.06 Å and Ge–Ge 3.16 Å.", "Formation energy: −1.660 eV per atom, from antiferromagnetic fcc Mn (space group Fm-3m, not its usual form), Ge (space group Fd-3m) and O₂ molecules.", "Magnetism: antiferromagnetic, with no net moment. Spins are opposed in all of the Mn1–Mn2 pairs at 3.06 Å and in all at 3.18 Å. The moments within atomic spheres, whose radii are about 0.4 of each atom's shortest bond and so grow with it, are Mn1 ±4.01, Mn2 ±3.97 μB. A doubled cell would be over our limit of 80 atoms, so spins that are one cell apart were parallel in every start.", "This is the lowest state found from eight collinear starts. On the structure relaxed from parallel spins, rougher runs with fewer k-points give the states these energies in meV per Mn, by the share of pairs that are opposed: all of Mn1–Mn2 at 3.14 Å, all of Mn1–Mn1 at 3.27 Å, all of Mn2–Mn2 at 5.01 Å and none of Mn1–Mn2 at 5.08 Å, −36; all of Mn1–Mn2 at 3.14 Å, all of Mn1–Mn1 at 3.27 Å, all of Mn2–Mn2 at 5.01 Å and all of Mn1–Mn2 at 5.08 Å, −36; this order (all of Mn1–Mn2 at 3.14 Å, none of Mn1–Mn1 at 3.27 Å, all of Mn2–Mn2 at 5.01 Å and none of Mn1–Mn2 at 5.08 Å), −35; parallel, 0. With each relaxed and with the full k-points, this state lies 40 meV per Mn below parallel spins. The order that is lowest in the list ends 0.4 meV per Mn above this one. The list leaves out further states, from −34 up.", "Band gap (vdW-DF3-opt2): 0.25 eV, indirect, from the zone-boundary point k = (0, 0, 0.5) to Γ. The least direct gap is 0.26 eV, at Γ. Here k is in the reciprocal axes of the conventional cell."]}, "run_times": {"this_calculation": ["The learned potential PET-OMat, first guess at the structure, which DFT may not use (80 atoms): 13 s on 4 vCPUs (AMD EPYC).", "VASP, vdW-DF3-opt2 single point, 15 runs (80 atoms, spin-polarised): from 20 min (6 k-points, light settings) to 84 min (48 k-points) on 32 vCPUs, summing to 9.5 h.", "The learned potential PET-OMat, finite-difference Hessian to precondition DFT's relaxation, 4 runs (80 atoms): 20 to 31 s each on 4 vCPUs (AMD EPYC), summing to 1.9 min.", "VASP, vdW-DF3-opt2 relaxation, 4 runs (80 atoms, 12 k-points, spin-polarised, 4 steps): 2.2 to 2.6 h each on 32 vCPUs (AMD EPYC), summing to 9.5 h.", "VASP, vdW-DF3-opt2 single point with band energies (80 atoms, 24 k-points, bands at 53 k-points, spin-polarised): 7.3 h on 32 vCPUs (AMD EPYC).", "Together these used 841 vCPU-hours."]}}